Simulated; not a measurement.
{"formula": "Li2CeAlH8", "space_group": "P-1", "property": "effective masses", "method": {"name": "r²SCAN without spin–orbit coupling or phonons, as the bare bands' conductivity masses, averaged over each edge's carriers at 300 K", "program": "The DFT code and BoltzTraP2 26.3.1"}, "notes": ["A carrier's mass is the harmonic mean over directions.", "The distance to the next band is the least at one k-point, among the states within 0.1 eV of the edge.", "A density-of-states mass is that of one band with both spins which would hold as many carriers.", "The moments are held in their order, which a real crystal may have lost at 300 K. Another order, even of nearly the same energy, can halve or double a heavy mass.", "Values are capped at 50 mₑ. A heavier mass is only rough, and the interpolation's noise can make it far too light.", "Coordinates of k are in the reciprocal axes of the conventional cell.", "The remaining notes are on the crystal's structure and ground state.", "r²SCAN leaves the 4f electron of trivalent Ce at the Fermi level, which can make an insulator a metal. A partly filled 4f shell has several states in r²SCAN, and a calculation can end in one that is up to 0.1 eV per atom above the lowest.", "r²SCAN can choose the wrong magnetic order, or give one to a crystal that really has none."], "caution": "Some of these results are doubtful; see the notes after them.", "values": {"electron_mass_mₑ": 21, "electron_masses_by_direction_mₑ": {"at 11° from c": 13, "at 20° from [1−10]": 30, "at 22° from [110]": 36}, "electron_density_of_states_mass_mₑ": 13, "effective_density_of_conduction_states_at_300_K_per_cm3": 1.1e+21, "conduction_bottom_at": "near k = (0.31, 0, 0.52)", "distance_to_the_next_conduction_band_of_its_spin_eV": 0.0, "distance_to_the_conduction_bottom_of_the_other_spin_eV": 0.25, "hole_mass_mₑ": "over 50", "hole_masses_by_direction_mₑ": {"at 22° from a": "over 50", "at 21° from the normal to the ac plane": "over 50", "at 6° from the normal to the ab plane": "over 50"}, "hole_density_of_states_mass_mₑ": 23, "effective_density_of_valence_states_at_300_K_per_cm3": 2.7e+21, "valence_top_at": "zone-boundary point k = (0, 0.5, 0)", "distance_to_the_next_valence_band_of_its_spin_eV": 0.97, "distance_to_the_valence_top_of_the_other_spin_eV": 0.99}, "structure": {"cell": {"a": 4.48, "b": 4.495, "c": 5.836, "alpha": 88.93, "beta": 72.38, "gamma": 86.07}, "sites": [["Li", "2i", 0.4217, 0.5181, 0.2514], ["Ce", "1a", 0, 0, 0], ["Al", "1f", 0.5, 0, 0.5], ["H", "2i", 0.174, 0.2269, 0.6198], ["H", "2i", 0.2159, 0.4856, 0.0331], ["H", "2i", 0.2822, 0.721, 0.6406], ["H", "2i", 0.4236, 0.9569, 0.2174]], "relaxed_in": "r²SCAN", "starting_structure": "a calculated one from the Alexandria database"}, "ground_state": {"method": "r²SCAN", "program": "dft", "energy_above_hull_meV_per_atom": 53, "magnetic_order": "ferromagnetic", "kind_of_order_is_decided_in_this_method": false}, "notes_on_the_results": {"notes": ["Holes, whose edge lies at the zone-boundary point k = (0, 0.5, 0): 65 mₑ at 22° from a, 84 at 21° from the normal to the ac plane and 120 at 6° from the normal to the ab plane, with a harmonic mean of 84. Their density-of-states mass, that of one band with both spins which would hold as many carriers as all their valleys do, is 22.8 mₑ. At the edge's own wavevector, the next band of its spin lies 2.13 eV lower. Among the states within 0.1 eV of the edge, that vertical distance falls to about 0.97 eV. The other spin's edge lies about 0.99 eV lower.", "HSE06 puts the conduction bottom at zone-boundary point k = (0.5, 0, 0.5), so the electrons' masses may differ from these.", "HSE06 puts the valence top at zone-boundary point k = (0, 0, 0.5), so the holes' masses may differ from these.", "The gap of these bands, 0.89 eV, is well under HSE06's, 2.40, so their edges may be other states than the real ones, or have other shapes.", "The conduction band may be cerium's 4f, which r²SCAN misplaces.", "The remaining notes are on the crystal's structure and ground state.", "The magnetic order is undecided, since the lowest states are too close to rank with confidence.", "Beside the open 4f shell of trivalent Ce, the gap in r²SCAN usually opens at the 4f levels, and one of this size was typically a third of HSE06's in our tests."], "on_the_method": {"known_error": "We have no test on magnets or on bands as narrow as its electrons' and holes', whose masses depend strongly on the functional, and whose real carriers often hop as small polarons."}}, "run_times": {"this_property": ["r²SCAN single point with band energies, 6 runs (12 atoms, 378 k-points, spin-polarised): from 7 s (bands at 314 k-points) to 30 s (bands at 264 k-points) on 16 vCPUs, summing to 2.1 min.", "BoltzTraP2, band interpolation and Boltzmann transport (12 atoms, 6 bands, 780 irreducible k-points): 19 s on 4 vCPUs (Intel Xeon).", "Together these used 35 vCPU-minutes."]}}